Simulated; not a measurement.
{"formula": "CaTeF6", "space_group": "Fm-3m", "property": "phonon spectrum", "method": {"name": "harmonic phonons by finite displacements in r²SCAN", "program": "Our DFT code for the forces and phonopy 4.13 for the interpolation, with our own scripts for the force constants and sums", "known_error": "In our tests of r²SCAN, 11 of 136 crystals with a measured structure had an imaginary mode, and in 7 crystals whose lowest mode was at 20i to 73i cm⁻¹, VASP's lay within 9 cm⁻¹ of it."}, "notes": ["The force constants are from frozen waves at 8 distinct wavevectors, on a superlattice that is at least 24 Å across.", "The LO–TO splitting is from Born charges and ε∞ found by perturbation theory in our DFT code with r²SCAN.", "The zone's boundary is listed only where a wave doubles the cell.", "The dispersion's lines are in the reciprocal axes of the conventional cell, and run from Γ up to the wave that doubles the primitive cell. A point with * is interpolated, which is least sure for the lowest branches, and can make a real mode imaginary. At ζ = 0 the longitudinal modes have their shift for that direction.", "A negative frequency is an imaginary one.", "The values leave out spin–orbit coupling.", "The remaining notes are on the crystal's structure and ground state.", "The gap of a halide in r²SCAN is typically 25 to 35% too narrow, by our tests.", "With spin–orbit coupling a gap in r²SCAN is usually too narrow, so it needn't be nearer the real one than the gap without."], "caution": "Some of these results are doubtful; see the notes after them.", "values": {"has_imaginary_modes": true, "most_imaginary_frequency_cm-1": -102, "most_imaginary_at": "X", "highest_frequency_cm-1": 579, "optical_frequencies_at_gamma_cm-1": [-19, -19, -19, 69, 69, 69, 101, 101, 101, 178, 178, 178, 256, 256, 256, 320, 320, 320, 423, 423, 576], "frequencies_at_zone_boundary_cm-1": {"X": [-102, -73, -73, -18, 36, 36, 63, 89, 89, 108, 116, 116, 142, 142, 183, 259, 259, 262, 342, 342, 378, 423, 499, 567], "L": [-70, -70, 49, 59, 59, 79, 87, 122, 122, 124, 124, 154, 156, 156, 162, 227, 227, 264, 324, 324, 428, 428, 516, 579]}, "dispersion_cm-1": {"(ζ, 0, 0)": {"ζ = 0": [-19, -19, -19, 0, 0, 0, 69, 69, 70, 101, 101, 101, 178, 178, 178, 256, 256, 272, 320, 320, 423, 423, 528, 576], "ζ = 1/4*": [-35, -35, -19, 12, 12, 42, 73, 73, 101, 102, 102, 102, 173, 173, 178, 256, 258, 258, 324, 324, 414, 423, 529, 577], "ζ = 1/2": [-55, -55, -19, 20, 26, 26, 81, 81, 104, 106, 106, 135, 161, 161, 180, 237, 257, 257, 332, 332, 402, 423, 515, 575], "ζ = 3/4*": [-71, -67, -67, -18, 35, 35, 87, 87, 94, 107, 112, 112, 148, 148, 182, 254, 257, 257, 339, 339, 387, 422, 501, 570], "ζ = 1": [-102, -73, -73, -18, 36, 36, 63, 89, 89, 108, 116, 116, 142, 142, 183, 259, 259, 262, 342, 342, 378, 423, 499, 567]}, "(ζ, ζ, 0)": {"ζ = 0": [-19, -19, -19, 0, 0, 0, 69, 69, 70, 101, 101, 101, 178, 178, 178, 256, 256, 272, 320, 320, 423, 423, 528, 576], "ζ = 1/4*": [-50, -44, 17, 19, 50, 51, 75, 90, 100, 104, 106, 110, 170, 173, 174, 243, 259, 262, 320, 328, 419, 424, 524, 577], "ζ = 1/2": [-79, -69, 41, 48, 51, 56, 83, 99, 109, 122, 122, 145, 158, 162, 162, 226, 249, 259, 324, 347, 407, 428, 513, 576], "ζ = 3/4*": [-97, -76, -30, 40, 56, 74, 75, 85, 88, 112, 113, 125, 148, 148, 173, 246, 259, 261, 336, 367, 372, 425, 504, 570], "ζ = 1": [-102, -73, -73, -18, 36, 36, 63, 89, 89, 108, 116, 116, 142, 142, 183, 259, 259, 262, 342, 342, 378, 423, 499, 567]}, "(ζ, ζ, ζ)": {"ζ = 0": [-19, -19, -19, 0, 0, 0, 69, 69, 70, 101, 101, 101, 178, 178, 178, 256, 256, 272, 320, 320, 423, 423, 528, 576], "ζ = 1/8*": [-34, -34, -8, 32, 32, 36, 74, 74, 83, 99, 103, 103, 175, 175, 176, 253, 253, 271, 321, 321, 423, 423, 526, 577], "ζ = 1/4": [-53, -53, 28, 53, 53, 59, 90, 90, 95, 110, 110, 113, 169, 169, 173, 243, 243, 268, 322, 322, 426, 426, 522, 578], "ζ = 3/8*": [-65, -65, 43, 58, 58, 74, 90, 111, 111, 120, 120, 140, 161, 161, 168, 232, 232, 266, 324, 324, 428, 428, 518, 579], "ζ = 1/2": [-70, -70, 49, 59, 59, 79, 87, 122, 122, 124, 124, 154, 156, 156, 162, 227, 227, 264, 324, 324, 428, 428, 516, 579]}}, "density_of_states": {"bin_width_cm-1": 40, "percent_of_modes": [4, 13, 18, 11, 7, 3, 10, 0, 8, 2, 6, 0, 4, 0, 4], "percent_imaginary": 10.0}, "mean_frequency_cm-1": null, "zero_point_energy_meV_per_atom": null, "vibrational_entropy_J_per_K_mol_atoms": null, "isochoric_heat_capacity_J_per_K_mol_atoms": null}, "structure": {"cell": {"a": 8.66}, "sites": [["Ca", "4a", 0, 0, 0], ["Te", "4b", 0.5, 0.5, 0.5], ["F", "24e", 0.2602, 0, 0]], "relaxed_in": "r²SCAN", "starting_structure": "a calculated one, made by putting other elements into a structure from the Materials Project or the Crystallography Open Database and relaxing it with the learned potential PET-OMat"}, "ground_state": {"method": "r²SCAN", "program": "our DFT code", "energy_above_hull_meV_per_atom": 105, "magnetic_order": "none"}, "notes_on_the_results": {"notes": ["There are imaginary modes at 8 of the 8 wavevectors that were calculated. The lowest calculated mode is 102i cm⁻¹ at X. It has 93% of its kinetic energy on F, and moves the atoms mostly along the wavevector. F moves furthest. So the crystal would distort at 0 K, unless zero-point motion prevents it. Heat can make such a structure stable, which harmonic phonons can't show.", "The optical frequencies at Γ are without the shift of the longitudinal modes, which takes none above the highest.", "The sums over the modes don't count as values, since they need every mode to be real. With every imaginary mode, which is 10.0% of all, taken as a real one of the same size, the sums over the zone give a mean frequency of 199 cm⁻¹, a zero-point energy of 37.1 meV per atom, and at 298 K an entropy of 35.2 and a heat capacity of 22.4 J/(K·mol of atoms). The lowest gap in the spectrum runs from 183 to 226 cm⁻¹."]}, "run_times": {"this_property": ["Our DFT code, r²SCAN single point, 12 runs: from 6 s (8 atoms, 4×4×4 k-mesh) to 23 s (16 atoms, 32 k-points) on 4 vCPUs (AMD EPYC), summing to 3.3 min.", "Our DFT code, r²SCAN single point, 20 runs (32 atoms, 16 k-points): 12 to 15 s each on 16 vCPUs (AMD EPYC), summing to 4.4 min.", "Our DFT code, r²SCAN DFPT permittivity and Born charges with their ground state (8 atoms, 4×4×4 k-mesh, further k-points of its own for the field's response): 17 s on 4 vCPUs (AMD EPYC).", "phonopy, phonon spectrum and thermal properties from given force constants (8 atoms): 3 s on 4 vCPUs (AMD EPYC).", "phonopy, phonon density of states from given force constants (8 atoms): 4 s on 4 vCPUs (AMD EPYC).", "phonopy, phonon dispersion from given force constants (8 atoms): 2 s on 4 vCPUs (AMD EPYC).", "Together these used 85 vCPU-minutes."]}}